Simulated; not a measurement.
{"material": "Pm-3m NbIr₃(110) on Fm-3m HfC(100)", "family": "joints between two conductors", "design": {"substrate": "HfC", "film": "NbIr3", "fit": 1}, "method": "One abrupt interface between two stoichiometric slabs in vacuum, at 0 K, with the film strained to the substrate. Indices are on the axes of each space group's standard setting. Each crystal was relaxed beforehand in r²SCAN+rVV10 in VASP. The learned potential PET-MAD ranked its faces and endings, and with D3 chose the arrangement, and but for magnetic metals and some other magnets set the film's thinning and inner displacements and each slab's far face, which DFT holds as they are. r²SCAN+rVV10 in our DFT code (PAW, 480 eV, dipole correction) relaxed up to 6 Å on each side of the interface, and the same atoms of each slab alone, for up to three pairs of endings. The values are those of the pair with the highest work of separation less the cost of its two cuts, which is the potential's less what the bare slabs gain in DFT.", "check_against_measurements": {"summary": "The works were compared with published values for 30 pairs. The 6 pairs of solid elements, whose values rest on estimated surface energies, were 0.27 J/m² off (root mean square), but the 24 of a metal on a carbide, nitride or boride, mostly measured as liquid drops and then raised by 28% (the median by which the solid metals' calculated surface energies exceed their liquids' measured surface tensions), were 1.3 J/m² too high on average, and their differences hardly beat predicting none (1.15 against 1.26 J/m²). The work functions of 41 faces, nearly all of elements, were 0.31 eV off, and 0.11 eV too low on average. Works between other compounds, and the distance, are unchecked. About a fifth of the library was added after this comparison: most of its magnets, ordered alloys and semimetals, every crystal of over 24 atoms, and those with Pr, Nd or a noble gas.", "properties": {"work of separation": {"bar": "missed, with an error in a change of 1.18 J/m², against a bar of 0.45 and 1.44 for predicting no change", "least_change_taken_as_resolved": "1.45 J/m²"}, "contact potential": {"bar": "missed, with an error in a change of 0.41 eV, against a bar of 0.30 and 0.82 for predicting no change", "least_change_taken_as_resolved": "0.45 eV"}}}, "warnings": ["Nothing tests how far the two crystals would react in time, or whether this interface could be grown. Other faces, endings or oxygen contents can give very different values."], "substrate": {"formula": "HfC", "space_group": "Fm-3m", "lattice_lengths_A": [4.632, 4.632, 4.632], "face": "(100)", "cells_in_the_ending": 1, "outer_planes_before_relaxing": "HfC, HfC at 2.3 Å", "on_the_relaxed_bare_face": "each element's outermost atom lies at a depth of 0.0 Å for C and 0.1 Å for Hf", "bare_work_function_eV": 4.17}, "film": {"formula": "NbIr3", "space_group": "Pm-3m", "lattice_lengths_A": [3.888, 3.888, 3.888], "face": "(110)", "cells_in_the_ending": 1, "outer_planes_before_relaxing": "Ir₂, NbIr at 1.4 Å, Ir₂ at 2.7 Å", "on_the_relaxed_bare_face": "each element's outermost atom lies at a depth of 0.0 Å for Ir and 1.2 Å for Nb", "note": "The lattice lengths are the unstrained crystal's, and the bare levels the strained film's.", "bare_work_function_eV": 4.65}, "fit": "3 cells of NbIr₃(110) on 6 of HfC(100), with [1-11] along [011], in 64.4 Å² and 120 atoms; the film is strained by +3.2% and −2.7% in the plane and +0.0% along its normal", "values": {"work_of_separation_J_per_m2": 3.6, "shortest_distance_across_A": 2.1, "contact_potential_eV": 0.48}, "standard_errors": {}, "definitions": {"work_of_separation_J_per_m2": "The energy to part the interface into two relaxed slabs, with the film still strained.", "shortest_distance_across_A": "The shortest distance between an atom of the substrate and one of the film.", "contact_potential_eV": "The film's work function less the substrate's, on the bare faces that join."}, "search": ["the learned potential PET-MAD, with D3's dispersion, relaxed 32 placings of 2 pairs of endings, and has a work of separation of 3.67 J/m² for this one", "HfC ends, before relaxing and in one cell of its face, in HfC, HfC at 2.3 Å", "NbIr₃ ends, before relaxing and in one cell of its face, in Ir₂, NbIr at 1.4 Å, Ir₂ at 2.7 Å"], "other_endings": ["in the same DFT with NbIr₃ ending in NbIr, Ir₂ at 1.4 Å, NbIr at 2.7 Å, which ranks 0.75 J/m² behind: contact potential −0.20 eV and work of separation 2.83 J/m², with a bare work function of 3.98 eV for NbIr₃ and Ir–C nearest across (its joined cell's furthest atom, of Ir, moved 1.34 Å; less sure, for a rearranged joined cell)"], "bonding": "shortest distance across 2.10 Å (Ir–C, the film's atom first); contacts within 1.17 times their covalent radii and 0.7 Å of both atoms' shortest: Ir–C 9.3 per nm² at 2.10–2.30 Å, Ir–Hf 12.4 per nm² at 2.56–2.84 Å", "structure": {"cell_A": [[6.551, 0.0, 0.0], [0.0, 9.826, 0.0], [0.0, 0.0, 38.4]], "symbols": "Hf C Hf C Hf C Hf C Hf C Hf C Hf C Hf C Hf C Hf C Hf C Hf C Hf C Hf C Hf C Hf C Hf C Hf C Hf C Hf C Hf C Hf C Hf C Hf C Hf C Hf C Hf C Hf C Hf C Hf C Nb Ir Ir Ir Nb Ir Ir Ir Nb Ir Ir Ir Nb Ir Ir Ir Nb Ir Ir Ir Nb Ir Ir Ir Nb Ir Ir Ir Nb Ir Ir Ir Nb Ir Ir Ir Nb Ir Ir Ir Nb Ir Ir Ir Nb Ir Ir Ir Nb Ir Ir Ir Nb Ir Ir Ir Nb Ir Ir Ir", "substrate_atoms": 60, "positions_from_the_learned_potential_A": [[6.55, 9.83, 7.53], [1.64, 1.63, 7.45], [1.64, 1.64, 9.79], [6.55, 9.82, 9.73], [0.0, 0.0, 12.07], [1.64, 1.64, 12.07], [1.61, 1.63, 14.36], [6.54, 9.81, 14.4], [6.54, 9.78, 16.68], [1.64, 1.61, 16.69], [6.55, 3.28, 7.53], [1.64, 4.91, 7.45], [1.64, 4.91, 9.79], [6.55, 3.27, 9.73], [-0.0, 3.28, 12.07], [1.64, 4.91, 12.07], [1.66, 4.92, 14.36], [0.01, 3.28, 14.38], [0.04, 3.36, 16.6], [1.64, 4.94, 16.68], [6.55, 6.55, 7.53], [1.64, 8.19, 7.45], [1.64, 8.19, 9.79], [6.55, 6.55, 9.73], [-0.0, 6.55, 12.07], [1.64, 8.19, 12.07], [1.64, 8.19, 14.34], [6.54, 6.55, 14.35], [0.07, 6.53, 16.54], [1.64, 8.19, 16.6], [3.27, 9.83, 7.53], [4.91, 1.63, 7.45], [4.91, 1.64, 9.79], [3.27, 9.82, 9.73], [3.28, -0.0, 12.07], [4.91, 1.64, 12.07], [4.94, 1.64, 14.39], [3.29, 9.82, 14.35], [3.22, 0.02, 16.55], [4.96, 1.67, 16.66], [3.27, 3.28, 7.53], [4.91, 4.91, 7.45], [4.91, 4.91, 9.79], [3.27, 3.27, 9.73], [3.28, 3.28, 12.07], [4.91, 4.91, 12.07], [4.89, 4.92, 14.38], [3.26, 3.26, 14.38], [3.24, 3.2, 16.59], [4.87, 4.88, 16.66], [3.27, 6.55, 7.53], [4.91, 8.19, 7.45], [4.91, 8.19, 9.79], [3.27, 6.55, 9.73], [3.28, 6.55, 12.07], [4.91, 8.19, 12.07], [4.92, 8.19, 14.34], [3.29, 6.56, 14.4], [3.29, 6.6, 16.68], [4.91, 8.19, 16.96], [3.83, 1.63, 30.95], [1.65, 3.27, 30.94], [6.0, 2.46, 29.8], [3.83, 4.09, 29.8], [1.64, 3.27, 28.34], [3.83, 1.63, 28.36], [3.83, 4.09, 26.97], [6.01, 2.45, 26.97], [3.83, 1.63, 25.6], [1.65, 3.27, 25.6], [6.01, 2.45, 24.22], [3.83, 4.09, 24.22], [1.64, 3.27, 22.78], [3.83, 1.65, 22.85], [3.82, 4.09, 21.43], [6.01, 2.45, 21.43], [3.75, 1.6, 20.15], [1.64, 3.27, 20.06], [5.65, 2.05, 18.62], [4.18, 4.48, 18.62], [6.01, 4.91, 30.95], [3.83, 6.54, 30.94], [1.64, 5.73, 29.8], [6.02, 7.36, 29.8], [3.83, 6.55, 28.34], [6.01, 4.91, 28.36], [6.01, 7.37, 26.97], [1.64, 5.73, 26.97], [6.01, 4.91, 25.6], [3.83, 6.55, 25.6], [1.64, 5.73, 24.22], [6.01, 7.37, 24.22], [3.83, 6.55, 22.84], [6.01, 4.89, 22.85], [6.02, 7.34, 21.53], [1.66, 5.74, 21.49], [6.08, 4.95, 20.15], [3.78, 6.59, 20.17], [1.66, 5.6, 18.73], [5.94, 7.42, 18.87], [1.64, 8.18, 30.95], [6.01, 9.82, 30.94], [3.82, 9.01, 29.8], [1.65, 0.81, 29.8], [6.01, 9.82, 28.34], [1.64, 8.18, 28.36], [1.65, 0.82, 26.97], [3.82, 9.0, 26.97], [1.65, 8.19, 25.6], [6.01, 9.82, 25.6], [3.83, 9.01, 24.22], [1.64, 0.82, 24.22], [6.01, 0.01, 22.84], [1.64, 8.19, 22.83], [1.63, 0.8, 21.49], [3.82, 9.03, 21.53], [1.65, 8.19, 19.92], [6.06, 9.78, 20.17], [3.9, 8.95, 18.87], [1.62, 0.94, 18.73]], "relaxed_positions_A": [[6.55, 9.83, 7.53], [1.64, 1.63, 7.45], [1.64, 1.64, 9.79], [6.55, 9.82, 9.73], [0.0, 0.0, 12.07], [1.64, 1.64, 12.07], [1.62, 1.63, 14.37], [6.54, 9.81, 14.4], [6.52, 9.8, 16.7], [1.63, 1.62, 16.7], [6.55, 3.28, 7.53], [1.64, 4.91, 7.45], [1.64, 4.91, 9.79], [6.55, 3.27, 9.73], [0.0, 3.28, 12.07], [1.64, 4.91, 12.07], [1.65, 4.92, 14.37], [0.01, 3.28, 14.38], [0.03, 3.35, 16.62], [1.64, 4.93, 16.7], [6.55, 6.55, 7.53], [1.64, 8.19, 7.45], [1.64, 8.19, 9.79], [6.55, 6.55, 9.73], [0.0, 6.55, 12.07], [1.64, 8.19, 12.07], [1.64, 8.19, 14.36], [6.54, 6.56, 14.36], [0.06, 6.52, 16.59], [1.64, 8.19, 16.62], [3.27, 9.83, 7.53], [4.91, 1.63, 7.45], [4.91, 1.64, 9.79], [3.27, 9.82, 9.73], [3.28, 0.0, 12.07], [4.91, 1.64, 12.07], [4.93, 1.63, 14.39], [3.29, 9.82, 14.36], [3.21, 0.03, 16.59], [4.96, 1.66, 16.67], [3.27, 3.28, 7.53], [4.91, 4.91, 7.45], [4.91, 4.91, 9.79], [3.27, 3.27, 9.73], [3.28, 3.28, 12.07], [4.91, 4.91, 12.07], [4.9, 4.92, 14.39], [3.27, 3.27, 14.38], [3.25, 3.2, 16.61], [4.87, 4.89, 16.67], [3.27, 6.55, 7.53], [4.91, 8.19, 7.45], [4.91, 8.19, 9.79], [3.27, 6.55, 9.73], [3.28, 6.55, 12.07], [4.91, 8.19, 12.07], [4.91, 8.19, 14.34], [3.29, 6.56, 14.4], [3.3, 6.58, 16.7], [4.91, 8.19, 16.96], [3.82, 1.63, 30.98], [1.64, 3.27, 30.96], [6.0, 2.46, 29.83], [3.83, 4.09, 29.82], [1.64, 3.27, 28.37], [3.82, 1.63, 28.39], [3.83, 4.09, 27.0], [6.0, 2.46, 27.0], [3.83, 1.64, 25.63], [1.64, 3.28, 25.63], [6.01, 2.46, 24.25], [3.82, 4.09, 24.25], [1.64, 3.28, 22.8], [3.83, 1.64, 22.88], [3.83, 4.11, 21.47], [6.0, 2.44, 21.47], [3.74, 1.63, 20.17], [1.64, 3.28, 20.09], [5.62, 2.03, 18.63], [4.21, 4.51, 18.64], [6.01, 4.91, 30.98], [3.83, 6.55, 30.96], [1.63, 5.73, 29.83], [6.01, 7.36, 29.82], [3.82, 6.55, 28.37], [6.01, 4.91, 28.39], [6.01, 7.37, 27.0], [1.64, 5.73, 27.0], [6.01, 4.91, 25.63], [3.83, 6.55, 25.63], [1.64, 5.73, 24.25], [6.01, 7.37, 24.25], [3.83, 6.55, 22.86], [6.01, 4.91, 22.88], [6.03, 7.35, 21.54], [1.66, 5.73, 21.52], [6.09, 4.92, 20.17], [3.77, 6.6, 20.22], [1.66, 5.59, 18.75], [5.92, 7.42, 18.89], [1.64, 8.19, 30.98], [6.01, 9.82, 30.96], [3.82, 9.01, 29.83], [1.64, 0.81, 29.82], [6.01, 9.82, 28.37], [1.64, 8.18, 28.39], [1.64, 0.82, 27.0], [3.82, 9.01, 27.0], [1.64, 8.19, 25.63], [6.01, 9.83, 25.63], [3.82, 9.01, 24.25], [1.64, 0.82, 24.25], [6.0, 0.0, 22.86], [1.64, 8.19, 22.88], [1.63, 0.82, 21.52], [3.8, 9.03, 21.54], [1.64, 8.19, 19.93], [6.06, 9.78, 20.22], [3.92, 8.96, 18.89], [1.62, 0.96, 18.75]], "largest_force_eV_per_A": 0.022}, "run_times": ["structure search with the learned potential PET-MAD and D3 (120 atoms): 169 s on 16 vCPUs (Intel Xeon).", "r²SCAN+rVV10 relaxation of a slab in our DFT code, 5 runs (60 to 120 atoms): 97 to 689 s each on 16 vCPUs (Intel Xeon).", "r²SCAN+rVV10 single point of a slab in our DFT code, 5 runs (60 to 120 atoms): 53 to 686 s each on 16 vCPUs (Intel Xeon)."]}